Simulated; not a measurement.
{"formula": "Cd3ZnTe4", "space_group": "P-43m", "property": "self-trapping of a carrier as a small polaron", "of": {"carrier": "electron"}, "method": {"name": "r²SCAN+rVV10 supercell at one k-point, searched from several distortions in PBEsol, with the carrier's self-interaction avoided by taking its energy from an orbital of the distorted, neutral cell and its forces from a run with a twentieth of it", "program": "VASP 6.6.1, with our DFT code for the permittivities", "known_error": "In 34 cases in oxides and halides, of which only three were free holes, it agreed with measurement on whether a carrier traps itself."}, "notes": ["A starting distortion around a single atom was calculated for Cd and Zn, and for no other element.", "The values leave out spin–orbit coupling.", "The remaining notes are on the crystal's structure and ground state.", "The gap in r²SCAN+rVV10 is typically 20 to 30% too narrow, by our tests.", "With spin–orbit coupling a gap in r²SCAN+rVV10 is usually too narrow, so it needn't be nearer the real one than the gap without."], "values": {"trapping_energy_eV": 0.0}, "structure": {"cell": {"a": 6.406}, "sites": [["Cd", "3c", 0, 0.5, 0.5], ["Zn", "1a", 0, 0, 0], ["Te", "4e", 0.2393, 0.2393, 0.2393]], "relaxed_in": "r²SCAN+rVV10", "starting_structure": "an ordered model of a disordered alloy, made by putting other elements into a structure from the Materials Project or the Crystallography Open Database and relaxing it with the learned potential PET-OMat"}, "ground_state": {"method": "r²SCAN+rVV10", "program": "our DFT code", "energy_above_hull_meV_per_atom": 8, "magnetic_order": "none"}, "notes_on_the_results": {"notes": ["The supercell has 48 atoms, and its images lie 11.1 Å apart. In that cell, at one mean-value k-point, away from Γ, VASP relaxed two starting distortions with PBEsol, in which none bound the electron, and then the likeliest of them with r²SCAN+rVV10. In r²SCAN+rVV10, at that k-point, the undistorted cell's lowest empty orbital is 42% on Te, 41% on Zn and 17% on Cd, counting only what lies within spheres about the atoms, which would miss much of it if it is s-like.", "No self-trapped electron was found. From the likeliest starting structure it spread too far to count as localised in both functionals, even when the forces that it exerts on the atoms were artificially increased. So the trapping energy is given as 0. A large polaron, wider than the cell, isn't ruled out."]}, "run_times": {"this_property": ["Our DFT code, r²SCAN single point, 2 runs (8 atoms): 6 s (32 k-points) and 8 s (128 k-points) on 4 vCPUs (AMD EPYC).", "Our DFT code, r²SCAN single point with band energies, 2 runs (8 atoms, 32 k-points): 8 s (bands at 19 k-points) and 8 s (bands at 8 k-points) on 4 vCPUs (AMD EPYC).", "Our DFT code, r²SCAN DFPT Γ-point phonons, permittivity and Born charges with their ground state (8 atoms, 5×5×5 k-mesh, 7×7×7 k-mesh for the density and further k-points of its own for the field's response): 77 s on 16 vCPUs (AMD EPYC).", "pydefect, finite-size charge corrections: 3 s on 4 vCPUs (AMD EPYC)."]}}